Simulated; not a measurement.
{"formula": "Ca4NiO6", "space_group": "R-3c", "property": "point defect", "of": {"defect": "Nd on Ca's site", "site": ["Ca", "18e", 0.3714, 0, 0.25]}, "method": {"name": "DD-RSH-CAM supercell at one k-point, with the atoms held where r²SCAN left them after a search in PBEsol, and corrected for its size, with the 4f electrons of Nd held in the core, as many as Nd³⁺ has", "program": "VASP 6.6.1, with our DFT code for the band gap and the permittivities, and pydefect 0.10.1 for the correction", "known_error": "This sort of defect wasn't checked systematically, but donors' levels deeper than 0.1 eV were 0.4 eV from measured ones on average, and anion vacancies' 0.2 eV; any level at which the 4f shell of Nd gains or loses an electron is missing, and so is any charge that needs one."}, "notes": ["Charges from +1 to −1 were calculated, in a supercell of 88 atoms whose images lie 11.1 Å apart. There, at one mean-value k-point, away from Γ, VASP relaxed eleven defect structures with PBEsol, and then, with r²SCAN, the best at each charge that the defect held. A relaxation stops, often at its first step in the second functional, once it is predicted to gain under 4 meV more in the first or 8 meV in the second, and that gain is counted. One that runs out of steps may have up to 50 meV left. The size correction (after Kumagai and Oba) uses a static permittivity of 15.2 to 16.2 by axis. Of two sites it is on the one that is lowest at a charge of +1, by 0.96 eV in PBEsol. Its other charges were started only there, and on another site its levels may differ.", "The remaining notes are on the crystal's structure and ground state.", "The gap in r²SCAN is typically 20 to 30% too narrow, by our tests."], "caution": "Some of these results are doubtful; see the notes after them.", "structure": {"cell": {"a": 9.093, "c": 11.075}, "sites": [["Ca", "6a", 0, 0, 0.25], ["Ca", "18e", 0.3714, 0, 0.25], ["Ni", "6b", 0, 0, 0], ["O", "36f", 0.0296, 0.1846, 0.4006]], "relaxed_in": "r²SCAN", "starting_structure": "a guess, made by putting other elements into another crystal's structure, and relaxing or resizing it with learned potentials"}, "values": {"host_band_gap_eV": 4.25, "stable_charges": null, "transition_levels": null}, "ground_state": {"method": "r²SCAN", "program": "our DFT code", "energy_above_hull_meV_per_atom": 0, "magnetic_order": "none"}, "notes_on_the_results": {"notes": ["VASP then ran DD-RSH-CAM on two of the defect's structures and on the perfect cell, with the atoms held. Those are the states that were stable in r²SCAN or might become so, and the hybrid hasn't tested any other charge. The valence-band top is the perfect cell's highest level, moved by r²SCAN's step from its k-point to the true top, and the gap of 4.3 eV is DD-RSH-CAM's by our DFT code. DD-RSH-CAM's share of exact exchange falls from 100% at short range to 20% at long range, which is the inverse of the crystal's electronic permittivity, and is half way between at 0.3 Å. Where a band edge is made of d levels whose shell isn't full, DD-RSH-CAM's gap can be far too wide: by 1 to 3 eV in the monoxides from MnO to NiO (Liu et al., 2020, J. Phys.: Condens. Matter 32, 015502). In our tests it is 0.7 eV too wide in TiO₂, whose shell is empty, and in LiCoO₂, whose cobalt has no moment, it is 6.5 eV where HSE06 gives 4.2.", "The defect seems to be neutral at every Fermi level, with no level found in the gap. No positive state was found to be stable in the gap. No negative state was found to be stable in the gap (but no starting structure put a second electron into the first one's distortion).", "Counting from the valence-band top, the study from r²SCAN's energies, in HSE06's gap of 3.0 eV, has (+1/0) at 2.12 eV. That puts (+1/0) 0.92 eV below HSE06's conduction-band bottom. That study's energy at a charge of 0 isn't plain r²SCAN's, whose self-interaction tends to spread a carrier. The trapped electron's energy is taken from its orbital, as calculated in the same structure without that carrier.", "At a charge of 0, with one unpaired electron and 51% of the atoms' spin on eight Ni, it has 8 O at 2.39 to 2.56 Å, where Ca had 8 O at 2.41 to 2.57 Å.", "At a charge of 0, DD-RSH-CAM leaves a force of 1.4 eV/Å, net of any in the perfect cell, on an atom, so that state might gain up to some tenths of an eV by relaxing. With self-interaction taken out, the study in r²SCAN traps an electron 0.92 eV from the conduction-band bottom, at a charge of 0. Methods can differ by half an eV or more on such a carrier, even on one structure.", "At a charge of 0 the host's own atoms have taken moments in the hybrid, which the runs without spin lack. That can make it far too stable, so these levels and energies can't be trusted. The 4f electrons of Nd are held in the core, so any band edge, level or trapping that they would bring is left out. At a charge of −1 the extra electrons spread widely from each of the search's usual starting structures that settled in PBEsol, whose conduction band lies too low. So four distorted starting structures were relaxed again at a k-point where that band lies 0.12 eV higher. None gave a settled structure with those electrons localised in the gap. A DX centre isn't ruled out.", "In our runs such a defect very seldom keeps an odd electron at every Fermi level, so another stable charge and its level may well have been missed. Only the nearest neighbours are listed, so longer bonds may be left out. The host's Ni may turn high-spin beside a defect, which wasn't sought, so lower states may have been missed."]}, "run_times": {"this_property": ["Our DFT code, r²SCAN DFPT permittivity and Born charges with their ground state (22 atoms, 54 k-points, further k-points of its own for the field's response): 20 s on 16 vCPUs (AMD EPYC).", "Our DFT code, RPA@r²SCAN dielectric matrix at one q-point with its ground state (22 atoms, 4 k-points, 1,103 empty bands, 150 eV screening cutoff): 35 s on 16 vCPUs (Intel Xeon).", "Our DFT code, DD-RSH-CAM single point (22 atoms, 32 k-points): 47 s on 16 vCPUs (AMD EPYC).", "Our DFT code, r²SCAN single point (22 atoms, 32 k-points): 10 s on 4 vCPUs (Intel Xeon).", "Our DFT code, HSE06 single point (22 atoms, 32 k-points): 48 s on 16 vCPUs (Intel Xeon).", "Our DFT code, r²SCAN single point with band energies (22 atoms, 108 k-points, bands at 4 k-points): 24 s on 4 vCPUs (Intel Xeon).", "Our DFT code, r²SCAN DFPT Γ-point phonons, permittivity and Born charges with their ground state (22 atoms, 54 k-points, further k-points of its own for the field's response): 97 s on 16 vCPUs (Intel Xeon).", "pydefect, finite-size charge corrections, 15 runs: 2 to 3 s each on 4 vCPUs (AMD EPYC), summing to 41 s.", "Its runs, timed or not, include those on the perfect crystal, and the semilocal search for the defect's structures."]}}